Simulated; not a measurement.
{"formula": "RbK2Au3P2", "space_group": "R-3m", "property": "Mössbauer parameters", "of": {"nucleus": "197Au"}, "method": {"name": "r²SCAN+rVV10", "program": "dft", "known_error": "Those of linear gold(I) were 11 to 38% too small, and those of square-planar gold(III) up to 1.9 mm/s off, most of all where the measured one is near zero."}, "notes": ["Spin–orbit coupling is left out, which can move the gradients at and beside Au. In our tests it moved some heavy elements' by next to nothing, and Bi's in Bi₂Se₃ by over half.", "The line was fitted to shifts from −1.47 to +2.45 mm/s, so one outside that range may be further off.", "The remaining notes are on the crystal's structure and ground state.", "The gap in r²SCAN+rVV10 is typically 20 to 30% too narrow, by our tests.", "With spin–orbit coupling a gap in r²SCAN+rVV10 is usually too narrow, so it needn't be nearer the real one than the gap without."], "values": {"sites": {"Au": {"isomer_shift_mm_per_s": null, "quadrupole_splitting_mm_per_s": -5.61, "Vzz_1e21_V_per_m2": -52.8, "asymmetry": 0.09, "Vzz_axis": "towards a neighbouring P"}}}, "structure": {"cell": {"a": 6.089, "c": 19.733}, "sites": [["Rb", "3a", 0, 0, 0], ["K", "6c", 0, 0, 0.4128], ["Au", "9d", 0.5, 0, 0.5], ["P", "6c", 0, 0, 0.2498]], "relaxed_in": "r²SCAN+rVV10", "starting_structure": "a calculated one, made by putting other elements into a structure from the Materials Project or the Crystallography Open Database and relaxing it with the learned potential PET-OMat"}, "ground_state": {"method": "r²SCAN+rVV10", "program": "dft", "energy_above_hull_meV_per_atom": 0, "magnetic_order": "none"}, "notes_on_the_results": {"notes": ["The parameters are for atoms at rest. Velocities are for the γ ray of 77.3 keV. The splitting has the sign of eQVzz, for the ground level's tabulated quadrupole moment Q of +547 mb (Stone, IAEA, INDC(NDS)-0833, 2021).", "At Au the isomer shift comes out as +3.20 mm/s.", "By Löwdin's projections in the DFT code, Au's d orbitals hold 9.72 electrons, and dxy + dx²−y² − (dxz + dyz)/2 − dz² is +0.19, with z along the axis of Vzz. These counts move charge from anions to cations, so they compare only between sites with like neighbours, and to about 0.03 electron. A positive imbalance makes Vzz more positive, but uneven p orbitals, which aren't counted, often outweigh it.", "The isomer shift is against a source in Pt, from the density at the nucleus by a straight line that is fitted to the measured shifts of 12 sites. It misses those by nearly a fifth of their range, so the shift isn't given as a value."]}, "run_times": {"this_property": ["r²SCAN+rVV10 single point with electric field gradients (8 atoms, 196 k-points): 36 s on 4 vCPUs (Intel Xeon).", "r²SCAN+rVV10 single point (8 atoms, 196 k-points): 22 s on 4 vCPUs (Intel Xeon).", "Together these used 3.9 vCPU-minutes."]}}